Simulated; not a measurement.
{"formula": "BaAgAuSnSe4", "space_group": "C2", "property": "lattice thermal conductivity", "of": {"temperature_K": 600}, "method": {"name": "the phonons' Boltzmann equation with three-phonon, four-phonon and isotope scattering, and wave-like tunnelling between branches, on forces from r²SCAN+rVV10", "program": "The DFT code, phono3py 4.13 and FourPhonon 1.3, with our own scripts for the force constants", "known_error": "In our tests near 300 K, some in PBEsol, crystals that were too anharmonic for this method or had imaginary modes came out at 0.3 to 4 times the measured value."}, "notes": ["Ag and Au are ordered here on sites with like surroundings, over which a real sample may mix them at random. The conductivity is the ordered model's. Scattering by disorder is left out, so the disordered alloy's may be several times lower, above all where it mixes unlike masses.", "An element's sites are numbered in the order in which the structure lists them.", "Wavevectors q are in the reciprocal axes of the conventional cell.", "The values leave out spin–orbit coupling.", "The remaining notes are on the crystal's structure and ground state.", "r²SCAN+rVV10 puts Cu's and Ag's filled d levels too high, so such a compound's gap is typically 0.6 to 1.1 eV too narrow, and can close."], "caution": "Some of these results are doubtful; see the notes after them.", "structure": {"cell": {"a": 10.157, "b": 8.412, "c": 7.007, "beta": 130.7}, "sites": [["Ag", "2a", 0, 0, 0], ["Ba", "2b", 0, 0.3293, 0.5], ["Au", "2a", 0, 0.6582, 0], ["Sn", "2b", 0, 0.8307, 0.5], ["Se", "4c", 0.189, 0.6562, 0.896], ["Se", "4c", 0.1906, 0.0087, 0.4785]], "relaxed_in": "r²SCAN+rVV10", "starting_structure": "a calculated one from the Open Quantum Materials Database"}, "values": {"conductivity_W_per_m_K": null}, "ground_state": {"method": "r²SCAN+rVV10", "program": "dft", "energy_above_hull_meV_per_atom": 13, "magnetic_order": "none"}, "notes_on_the_results": {"notes": ["The conductivity isn't settled, since in displacements as large as thermal motion's at 600 K the cubic forces are 33.2% of the harmonic ones, and we trust force constants of the lattice at rest only up to 30%. The fitted force constants give no imaginary phonon.", "Its phonons' widths are on average 13.6% of their frequencies, where we trust this perturbation theory only up to 8%. Without four-phonon scattering, whose calculated rates are unsure once they are so high, the mean width would be 5.3%. The solution itself came to 0.37 W/(m K), as a mean over directions. That and the figures below may be far off, and count as no values. In our tests, crystals that were too anharmonic mostly came out at 0.4 to 0.9 times their measured conductivities, but CuI at 4 times. The force constants were fitted to the forces in 178 randomly displaced supercells, with Born charges found by perturbation theory with r²SCAN.", "By direction, the solution came to 0.39 W/(m K) along a, 0.32 along b and 0.52 along c, and its principal values are 0.27, 0.32 and 0.52. The lowest lies 4° from the normal to b and c.", "The heat capacity is 1.45 MJ/(m³ K). In displacements as large as classical thermal motion's, the cubic forces are 33% of the harmonic ones. The strongest bonds set that figure, which says little of a loosely held atom. Over all the modes, most of which carry little heat, the phonons' widths are on average 13.6% of their frequencies, and would be 5.3% without four-phonon scattering. Four-phonon collisions make 32% of the scattering of those that carry the heat.", "Half of the heat is carried by phonons below 20 cm⁻¹, and nine tenths below 63, in a spectrum that reaches 247 and whose widest gap runs from 148 to 179. Half is carried by free paths of over 7.8 nm, in modes that hold 0.58% of the heat capacity. Half is carried by phonons that are faster than 1.3 km/s, and half by those that live longer than 5.3 ps. These medians follow whichever modes still carry the heat, so more scattering can raise them.", "By frequency, in steps of 10 cm⁻¹ from zero, the shares of the heat are 18, 30, 23, 7, 5, 6, 4, 2 and 2%, with 4% above 90. By branch, counted from the lowest at each wavevector, the first 6 carry 25, 34, 18, 2, 3 and 3%, and the other 18 together 15%.", "These are the 8 modes with the largest shares of the heat on this mesh of 1,386 wavevectors, each with its number of equivalent wavevectors, its frequency, speed and lifetime, and their joint share: branch 2 at q = (0, 1/9, 0), ×2, 6 cm⁻¹, 1.5 km/s, 94 ps, 3.7%; branch 3 at q = (0, 1/9, 0), ×2, 11 cm⁻¹, 2.5 km/s, 25 ps, 2.8%; branch 2 at q = (1/7, 0, −1/11), ×2, 8 cm⁻¹, 1.5 km/s, 54 ps, 2.5%; branch 2 at q = (1/7, 1/9, −1/11), ×4, 11 cm⁻¹, 1.6 km/s, 28 ps, 2.4%; branch 1 at q = (0, 0, 1/11), ×2, 8 cm⁻¹, 1.5 km/s, 40 ps, 2.2%; branch 3 at q = (0, 1/9, 1/11), ×4, 20 cm⁻¹, 2.8 km/s, 7.3 ps, 2.1%; branch 2 at q = (0, 0, 1/11), ×2, 8 cm⁻¹, 1.4 km/s, 38 ps, 1.8%; branch 3 at q = (0, 0, 1/11), ×2, 17 cm⁻¹, 3.0 km/s, 8.2 ps, 1.8%. The modes nearest Γ also stand for the longer waves that the mesh misses, so their shares, and those of the lowest frequencies, depend on the mesh. The four-phonon rates are sampled at random, so the lifetime and share of a mode that is scattered mostly that way can be far off.", "It would be 37% higher without four-phonon scattering, the same with one isotope of each element, and the same by relaxation times. Tunnelling between modes gives 39% of it, or 0.14 W/(m K), which is left out of the shares of the heat above. Our own correction for the longest sound waves, which phono3py's mesh samples poorly, gives 9% of the conductivity. In grains of 100 nm, whose walls scatter every phonon, it is 0.34 W/(m K), or 92% as much. That includes 0.14 W/(m K) of tunnelling, which was calculated again with the walls' scattering added to the modes' widths. Of the heat in those grains, tunnelling aside, half is carried below 23 cm⁻¹ and nine tenths below 66, and the lowest three branches carry 73%. With tunnelling, the conductivity within such a grain is 0.36 W/(m K) along a, 0.28 along b and 0.47 along c. Tunnelling isn't calculated again for the mean values without four-phonon scattering and with one isotope of each element, but is held at 0.14 W/(m K).", "By the fitted force constants, the lowest optical mode at Γ is 33 cm⁻¹, with 38% of its kinetic energy on Ba, 31% on Se (21% on Se2) and 19% on Au; and the lowest mode of the waves that double the cell, at q = (1, 0, 1/2), is 21 cm⁻¹, with 42% of its kinetic energy on Se (27% on Se1 and 15% on Se2), 35% on Au and 13% on Ag. Under 40 cm⁻¹ the fit can be off by tens of cm⁻¹, and can hide a weak instability. A mode can be low because its atoms are heavy, so these shares needn't show which atom is held most loosely.", "At 600 K its phonons are strongly damped. Heat then also shifts their frequencies, which is left out, and can change the value by a third or more.", "A separate calculation of its harmonic spectrum, by frozen waves, found no imaginary mode at its own wavevectors."]}, "run_times": {"this_property": ["Drawing of randomly displaced supercells: 1 s on 4 vCPUs (AMD EPYC).", "r²SCAN+rVV10 single point, 182 runs: from 11 s (24 atoms, 32 k-points) to 78 s (40 atoms, 60 k-points) on 16 vCPUs (AMD EPYC), summing to 88 min.", "r²SCAN DFPT permittivity and Born charges with their ground state (8 atoms, 180 k-points, further k-points of its own for the field's response): 2.0 min on 16 vCPUs (AMD EPYC).", "phono3py and FourPhonon, phonon Boltzmann transport with three-phonon scattering and randomly sampled four-phonon processes, after a fit of force constants to given forces (8 atoms, 1,386 three-phonon q-points): 6.7 min on 16 vCPUs (AMD EPYC).", "Together these used 26 vCPU-hours."]}}